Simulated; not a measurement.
{"formula": "CuC6N2H4SCl", "space_group": "Ima2", "property": "effective masses", "method": {"name": "r²SCAN+rVV10 without spin–orbit coupling or phonons, as the bare bands' conductivity masses, averaged over each edge's carriers at 300 K", "program": "The DFT code and BoltzTraP2 26.3.1"}, "notes": ["The layers lie in the ab plane.", "A carrier's mass is the harmonic mean over directions.", "The distance to the next band is the least at one k-point, among the states within 0.1 eV of the edge.", "Values are capped at 50 mₑ. A heavier mass is only rough, and the interpolation's noise can make it far too light.", "Coordinates of k are in the reciprocal axes of the conventional cell.", "The remaining notes are on the crystal's structure and ground state.", "r²SCAN binds monovalent Cu in halides too weakly against divalent Cu and the metal, by 0.3 to 0.5 eV for each Cu atom in our tests against measurement. So it makes the real CuCl, CuBr and CuI unstable, and halides with less Cu too stable.", "r²SCAN+rVV10 puts Cu's and Ag's filled d levels too high, so such a compound's gap is typically 0.6 to 1.1 eV too narrow, and can close."], "caution": "Some of these results are doubtful; see the notes after them.", "values": {"electron_mass_mₑ": 3.2, "electron_masses_by_direction_mₑ": {"along c": 1.9, "along a": 2.9, "along b": 15}, "electron_mass_within_layers_mₑ": 4.8, "electron_density_of_states_mass_mₑ": 4.9, "effective_density_of_conduction_states_at_300_K_per_cm3": 2.7e+20, "conduction_bottom_at": "near k = (0, 0.13, 1)", "distance_to_the_next_conduction_band_eV": 0.11, "hole_mass_mₑ": 7.0, "hole_masses_by_direction_mₑ": {"along b": 2.9, "along a": 13, "along c": "over 50"}, "hole_mass_within_layers_mₑ": 4.8, "hole_density_of_states_mass_mₑ": 7.2, "effective_density_of_valence_states_at_300_K_per_cm3": 4.9e+20, "valence_top_at": "Γ", "distance_to_the_next_valence_band_eV": 0.0}, "structure": {"cell": {"a": 12.108, "b": 3.728, "c": 15.456}, "sites": [["Cu", "4a", 0, 0, 0], ["C", "8c", 0.1323, 0.2376, 0.3085], ["C", "8c", 0.191, 0.1227, 0.8794], ["C", "8c", 0.1914, 0.0973, 0.2408], ["N", "8c", 0.1474, 0.5238, 0.4518], ["H", "8c", 0.043, 0.2559, 0.8082], ["H", "8c", 0.1472, -0.0135, 0.186], ["S", "4b", 0.25, 0.6522, 0.5137], ["Cl", "4a", 0, 0, 0.5948]], "relaxed_in": "r²SCAN+rVV10", "starting_structure": "a measured one from the Crystallography Open Database"}, "ground_state": {"method": "r²SCAN+rVV10", "program": "dft", "energy_above_hull_meV_per_atom": 294, "magnetic_order": "none"}, "notes_on_the_results": {"notes": ["Holes, whose edge lies at Γ: 2.94 mₑ along b, 13.3 along a and 64 along c, with a harmonic mean of 6.96. Within the layers the mass runs from 2.94 mₑ along b to 13.3 along a, with a harmonic mean of 4.81. Their density-of-states mass, with all bands and valleys, is 7.22 mₑ. At the edge's own wavevector, the next band lies 0.04 eV lower. Among the states within 0.1 eV of the edge, that vertical distance falls to zero.", "HSE06 puts the conduction bottom at zone-boundary point k = (0, 0, 1), so the electrons' masses may differ from these.", "The gap of these bands, 0.82 eV, is well under HSE06's with spin–orbit coupling, 1.66, so their edges may be other states than the real ones, or have other shapes.", "The remaining notes are on the crystal's structure and ground state.", "Its volume ends 6% smaller than in the measured structure from which it began. The calculation leaves out thermal and zero-point expansion."], "on_the_method": {"known_error": "We have no test on bands as narrow as its electrons' and holes', whose masses depend strongly on the functional, and whose real carriers often hop as small polarons."}}, "run_times": {"this_property": ["r²SCAN+rVV10 single point with band energies, 6 runs (30 atoms, 81 k-points): from 10 s (bands at 1 k-point) to 68 s (bands at 320 k-points) on 16 vCPUs (AMD EPYC), summing to 3.5 min.", "BoltzTraP2, band interpolation and Boltzmann transport (30 atoms, 8 bands, 358 irreducible k-points): 5 s on 4 vCPUs (Intel Xeon).", "Together these used 56 vCPU-minutes."]}}